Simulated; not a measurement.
{"formula": "Ir2ZrAl", "space_group": "P4/mmm", "property": "optical response and colour of a metal", "method": {"name": "r²SCAN", "program": "dft", "known_error": "In our tests on 21 metals, its reflectance near 633 nm missed the measured one by 4 percentage points in the median, but by 19 to 28 in copper, TiN and AuAl₂, and in an earlier test by 38 in VN."}, "notes": ["The spectrum is that of independent particles, without local fields or spin–orbit coupling. The free electrons' damping isn't calculated, but taken as 0.1 eV. The transitions between bands are smeared by 0.1 eV, and their lifetimes, which would smooth peaks and dips, are left out.", "A reflectance is a flat surface's at normal incidence, and the colour is that of its mirror reflection in daylight. They and ε are means over polarisations. The film is free-standing and has that mean ε, and the sunlight is AM1.5G. The sphere is far smaller than the wavelength, and a value for a range is a mean over photon energy. The dip is the lowest clear local minimum from 390 to 750 nm, and its place is only rough.", "The lowest plasmon is taken as the first energy at which ε₁ rises through zero with an ε₂ under 2, or under 5 if that zero is sharp. The strongest peak of energy loss can lie far higher. Over 8 eV ε₁ often grazes zero, so the plasmon can be many eV wide, and another zero could have counted. Its energy hasn't been tested against measurement."], "caution": "The crystal's structure or ground state is in some doubt; see the notes after the results.", "structure": {"cell": {"a": 3.004, "c": 6.879}, "sites": [["Ir", "2g", 0, 0, 0.2786], ["Zr", "1c", 0.5, 0.5, 0], ["Al", "1d", 0.5, 0.5, 0.5]], "relaxed_in": "r²SCAN", "starting_structure": "a calculated one from the Alexandria database"}, "values": {"unscreened_plasma_energy_of_free_electrons_eV": 6.33, "least_unscreened_plasma_energy_over_polarisations_eV": 6.01, "polarisation_of_plasmon_and_onset": "along c", "lowest_plasmon_eV": 19.68, "interband_onset_eV": null, "reflectance_percent": {"450 nm": 48, "550 nm": 45, "633 nm": 43, "650 nm": 43}, "permittivity_at_633_nm": {"ε1": 7.4, "ε2": 15}, "dip_in_reflectance": {"wavelength_nm": 660, "reflectance_percent": 43}, "interband_ε2": {"0.5 eV": 16, "0.75 eV": 12, "1 eV": 7.3, "1.25 eV": 6.9, "1.5 eV": 11, "2 eV": 15, "3 eV": 17, "5 eV": 13}, "colour_CIELAB": {"L*": 73, "a*": -1, "b*": -3, "C*": 3}, "sunlight_absorbed_by_an_opaque_piece_percent": 45, "daylight_through_a_10_nm_film_percent": 26, "width_of_hyperbolic_range_eV": 0.0, "absorption_of_a_small_sphere_in_water_um2_per_um3": {"400 to 700 nm": 12, "700 to 1350 nm": 8.7}, "mean_interband_ε2_from_800_to_2500_nm": 9.9}, "ground_state": {"method": "r²SCAN", "program": "dft", "energy_above_hull_meV_per_atom": 39, "magnetic_order": "none"}, "notes_on_the_results": {"notes": ["The free electrons' plasma energy is 6.33 eV (6.0 across c and 6.9 along c). The plasmon is given for light polarised along c, where the crystal conducts best. That polarisation's ε₁ first rises through zero at 1.74 eV, but with an ε₂ of 9.5 that is too damped to count as a plasmon. The lowest zero that is sharp, or has little loss, is the plasmon at 19.68 eV.", "Up to 8 eV, the mean ε₂ of the transitions between bands has a local peak of 19 at 2.6 eV. For light polarised along c, the ε₂ of the transitions between bands is already over 1 at 0.3 eV, the lowest energy that is looked at, so no onset is given. A clear window, in which it stays under 1 just above the plasmon, is looked for only where the plasmon lies under 5 eV.", "At 633 nm, depending on the polarisation, it reflects 46% across c and 38% along c, a contrast of 8 points.", "Between 0.5 and 5 eV, a small sphere of it in water absorbs with its most prominent peak at 1.23 eV, where its cross-section for each volume is 13 μm² per μm³ and ε is −2.6 + 7.8i for the polarisation that absorbs most. By 5 eV that cross-section has risen further, to 39. The sphere's plasmon needs ε₁ near −3.5 and a small ε₂.", "From 4.54 eV to 5.21 eV, ε₁ is negative for one polarisation and positive for another, and that is the widest of several such stretches. But to count as hyperbolic it has to be larger in size than ε₂ in both, and no such range is 0.05 eV wide. Within that stretch it comes nearest at 5.01 eV, where ε is −0.90 + 12i across c and 0.98 + 14i along c.", "The remaining notes are on the crystal's structure and ground state.", "Another structure of this formula, one from Alexandria in space group I4/mmm, lies 28 meV per atom below the crystal."]}, "run_times": {"this_property": ["r²SCAN single point with independent-particle optics (4 atoms, 968 k-points, 484-point k-mesh for the optics, 61 bands, k·p interpolation between the k-points): 31 s on 4 vCPUs (AMD EPYC)."]}}